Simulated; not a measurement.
{"formula": "Tl2AlCr2Te6", "space_group": "C2/m", "property": "relaxed structure and formation energy", "method": {"name": "r²SCAN+rVV10", "program": "our DFT code"}, "notes": ["A learned potential took the relaxation's first steps, and DFT finished it. No distortion of lower symmetry was looked for, except any that an order of spins or orbitals brings, so the crystal may be unstable against one.", "The values with spin–orbit coupling rest on a further run, with no atom moved and the spins started along c. All the others leave it out. In our tests on six compounds, our DFT code and VASP differed by 0.01 eV per atom on average in the coupling's effect on the formation energy.", "The hull is built from a list of measured and predicted phases of these elements, in the same method. Most of those were relaxed by a learned potential and then loosely by DFT, which in a few left the potential's cell as it was.", "In our tests the cohesive energies of 22 transition metals missed by 0.4 eV per atom on average, and a compound carries its elements' errors in proportion.", "Without spin–orbit coupling, which lowers free atoms of Tl, Pb, Bi and Po, the cohesive energy is too high.", "The states at the Fermi level are averaged over about 0.1 eV.", "A label such as Te1 counts that element's sites, in the structure's order.", "Our list of phases has no other structure of this formula, so none was compared.", "r²SCAN+rVV10 can give a metal moments that are too large, or that the real one lacks, and can choose the wrong order."], "caution": "Some of these results are doubtful; see the notes after them.", "structure": {"cell": {"a": 6.936, "b": 12.122, "c": 8.1, "beta": 106.83}, "sites": [["Tl", "4g", 0, 0.1639, 0], ["Al", "2c", 0, 0, 0.5], ["Cr", "4h", 0, 0.3293, 0.5], ["Te", "4i", 0.2746, 0, 0.3106], ["Te", "8j", 0.2343, 0.1674, 0.6944]], "relaxed_in": "r²SCAN+rVV10", "before_relaxation": {"source": "a calculated one from the Alexandria database", "space_group": "C2/m", "cell": {"a": 6.942, "b": 12.165, "c": 8.315, "beta": 106.16}, "sites": [["Tl", "4g", 0, 0.1629, 0], ["Al", "2c", 0, 0, 0.5], ["Cr", "4h", 0, 0.3293, 0.5], ["Te", "4i", 0.2777, 0, 0.3162], ["Te", "8j", 0.2326, 0.1691, 0.6895]]}}, "values": {"formation_energy_eV_per_atom": -0.406, "energy_above_hull_meV_per_atom": 56, "cohesive_energy_eV_per_atom": 3.22, "band_gap_eV": 0.0, "states_at_fermi_level_per_eV_per_atom": 0.32, "unenhanced_sommerfeld_coefficient_mJ_per_K2_per_mol_of_atoms": 0.76, "density_g_per_cm3": 6.65, "volume_Å3_per_atom": 29.63, "magnetic_order": "ferromagnetic", "kind_of_order_is_decided_in_this_method": false, "net_moment_μB_per_formula_unit": 5.61, "formation_energy_with_spin_orbit_eV_per_atom": -0.387, "band_gap_with_spin_orbit_eV": 0.0, "states_at_fermi_level_with_spin_orbit_per_eV_per_atom": 0.28, "dimensions_of_bonding": 3, "is_polar": false, "nearest_neighbours_Å": {"Cr–Te": 2.74, "Al–Te": 2.77, "Tl–Te": 3.33}, "neighbours": {"Tl": "6 Te (4 at 3.33 and 2 at 3.34 Å)", "Al": "6 Te (2 at 2.77 and 4 at 2.79 Å) [AlTe₆ octahedron, angles 86 to 94°]", "Cr": "6 Te (2 at 2.74, 2 at 2.75 and 2 at 2.77 Å) [CrTe₆ octahedron, angles 83 to 94°]", "Te1": "1 Al at 2.77 Å, 2 Cr at 2.77 Å and 2 Tl at 3.34 Å", "Te2": "2 Cr at 2.74 and 2.75 Å, 1 Al at 2.79 Å and 2 Tl at 3.33 Å"}, "shortest_distances_of_other_pairs_Å": {"Cr–Cr": 3.97, "Tl–Tl": 3.97, "Al–Cr": 3.99}, "lowest_mixture_of_other_formulas": [{"formula": "TlAlTe2", "space_group": "I4/mcm", "share_of_atoms": 0.364, "formation_energy_eV_per_atom": -0.55, "structure_is_by_analogy": true}, {"formula": "TlCrTe2", "space_group": "P-3m1", "share_of_atoms": 0.364, "formation_energy_eV_per_atom": -0.432, "structure_is_from": "the Materials Project"}, {"formula": "Cr5Te8", "space_group": "C2/m", "share_of_atoms": 0.236, "formation_energy_eV_per_atom": -0.442, "structure_is_from": "the Materials Project"}, {"formula": "Te", "share_of_atoms": 0.036}], "energy_above_that_mixture_meV_per_atom": 56}, "notes_on_the_results": {"notes": ["Through its 6 Te, Tl shares edges with 3 Tl, 2 Al and 4 Cr, and corners with 2 Al and 4 Cr. Through its 6 Te, Al shares edges with 4 Tl and 6 Cr, and corners with 4 Tl. Through its 6 Te, Cr shares edges with 4 Tl, 3 Al and 3 Cr, and corners with 4 Tl.", "The formation energy is relative to hcp Tl, fcc Al, antiferromagnetic bcc Cr and trigonal Te.", "The magnetic order is undecided, since the lowest states are too close to rank with confidence."], "on_the_method": {"known_error": "On compounds with a large volume per atom in our tests, it missed measured formation enthalpies by 0.06 eV per atom and volumes by 1.7% on average. Its competing phases and elements may have used any of our builds. Put on one zero, their energies agreed within 0.13 meV per atom in nine of ten, but about one magnetic run in fifty ended in another state."}}, "run_times": {"relaxation_and_ground_state": ["The learned potential PET-OMat, first guess at the structure, which DFT may not use (11 atoms): 7 s on 4 vCPUs (Intel Xeon).", "Our DFT code, r²SCAN+rVV10 single point (11 atoms, 30 k-points, spin-polarised): 9 s on 4 vCPUs (AMD EPYC).", "Our DFT code, r²SCAN+rVV10 single point, 14 runs (spin-polarised, light settings): from 8 s (11 atoms, 100 k-points) to 58 s (44 atoms, 48 k-points) on 16 vCPUs, summing to 4.5 min.", "Our DFT code, r²SCAN+rVV10 relaxation, 3 runs (spin-polarised): from 16 s (11 atoms, 120 k-points, 6 steps) to 83 s (11 atoms, 294 k-points, 4 steps) on 16 vCPUs, summing to 2.7 min.", "Our DFT code, r²SCAN+rVV10 single point with band energies (11 atoms, 294 k-points, bands at 205 k-points, spin-polarised): 57 s on 16 vCPUs (Intel Xeon).", "Our DFT code, r²SCAN+rVV10 single point with density of states (11 atoms, 80 k-points, 640-point k-mesh for the density of states, spin-polarised): 29 s on 16 vCPUs (Intel Xeon).", "Our DFT code, r²SCAN+rVV10+SOC single point with density of states (11 atoms, 80 k-points, 640-point k-mesh for the density of states): 79 s on 16 vCPUs (AMD EPYC).", "Together these used 2.7 vCPU-hours."]}}